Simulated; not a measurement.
{"formula": "CaNiRu", "space_group": "Imma", "property": "optical response and colour of a metal", "method": {"name": "r²SCAN", "program": "dft", "known_error": "In our tests on 21 metals, its reflectance near 633 nm missed the measured one by 4 percentage points in the median, but by 19 to 28 in copper, TiN and AuAl₂, and in an earlier test by 38 in VN."}, "notes": ["The spectrum is that of independent particles, without local fields or spin–orbit coupling. The free electrons' damping isn't calculated, but taken as 0.1 eV. The transitions between bands are smeared by 0.1 eV, and their lifetimes, which would smooth peaks and dips, are left out.", "A reflectance is a flat surface's at normal incidence, and the colour is that of its mirror reflection in daylight. They and ε are means over polarisations. The film is free-standing and has that mean ε, and the sunlight is AM1.5G. The sphere is far smaller than the wavelength, and a value for a range is a mean over photon energy.", "These are the figures of the magnetic order that is given, and can change much with that order. The plasma energy and colour can be far off if the moments are false.", "The lowest plasmon is taken as the first energy at which ε₁ rises through zero with an ε₂ under 2, or under 5 if that zero is sharp. The strongest peak of energy loss can lie far higher. Over 8 eV ε₁ often grazes zero, so the plasmon can be many eV wide, and another zero could have counted. Its energy hasn't been tested against measurement."], "caution": "The crystal's structure or ground state is in some doubt; see the notes after the results.", "values": {"unscreened_plasma_energy_of_free_electrons_eV": 4.81, "least_unscreened_plasma_energy_over_polarisations_eV": 3.2, "polarisation_of_plasmon_and_onset": "along a", "lowest_plasmon_eV": 10.23, "interband_onset_eV": null, "reflectance_percent": {"450 nm": 59, "550 nm": 63, "633 nm": 64, "650 nm": 64}, "permittivity_at_633_nm": {"ε1": -8.0, "ε2": 22}, "interband_ε2": {"0.5 eV": 48, "0.75 eV": 29, "1 eV": 36, "1.25 eV": 38, "1.5 eV": 33, "2 eV": 21, "3 eV": 11, "5 eV": 6.3}, "plasmonic_quality_−ε1/ε2_at_633_nm": 0.37, "colour_CIELAB": {"L*": 84, "a*": -1, "b*": 4, "C*": 4}, "sunlight_absorbed_by_an_opaque_piece_percent": 36, "daylight_through_a_10_nm_film_percent": 22, "width_of_hyperbolic_range_eV": 0.0, "absorption_of_a_small_sphere_in_water_um2_per_um3": {"400 to 700 nm": 16, "700 to 1350 nm": 3.8}, "mean_interband_ε2_from_800_to_2500_nm": 35}, "structure": {"cell": {"a": 4.941, "b": 5.317, "c": 7.553}, "sites": [["Ca", "4e", 0, 0.25, 0.6213], ["Ni", "4a", 0, 0, 0], ["Ru", "4c", 0.25, 0.25, 0.25]], "relaxed_in": "r²SCAN", "starting_structure": "a calculated one from the Alexandria database"}, "ground_state": {"method": "r²SCAN", "program": "dft", "energy_above_hull_meV_per_atom": 36, "magnetic_order": "ferromagnetic", "kind_of_order_is_decided_in_this_method": false}, "notes_on_the_results": {"notes": ["The free electrons' plasma energy is 4.81 eV (6.5 along a, 3.2 along b and 4.1 along c). The plasmon is given for light polarised along a, where the crystal conducts best. With the transitions between bands, the lowest plasmon lies at 10.23 eV, where that polarisation's ε₁ rises through zero and ε₂, with the free electrons' part, is 1.3.", "Up to 8 eV, the mean ε₂ of the transitions between bands has a local peak of 39 at 1.2 eV. For light polarised along a, the ε₂ of the transitions between bands is already over 1 at 0.3 eV, the lowest energy that is looked at, so no onset is given. A clear window, in which it stays under 1 just above the plasmon, is looked for only where the plasmon lies under 5 eV.", "At 633 nm, by axis, ε is −17 + 20i along a, 2.1 + 22i along b and −9.1 + 23i along c. Depending on the polarisation, it reflects 73% along a, 54% along b and 64% along c, a contrast of 19 points.", "The absorption of a small sphere of it in water has no strong, clear peak between 0.5 and 5 eV, but rises to 86 μm² per μm³ by 5 eV. The sphere's plasmon needs ε₁ near −3.5 and a small ε₂.", "From 0.63 eV to 2.17 eV, ε₁ is negative for one polarisation and positive for another. But to count as hyperbolic it has to be larger in size than ε₂ in both, and no such range is 0.05 eV wide. Within that stretch it comes nearest at 0.90 eV, where ε is −30 + 50i along a, 15 + 25i along b and −2.6 + 34i along c.", "The remaining notes are on the crystal's structure and ground state.", "The magnetic order is undecided, since the lowest states are too close to rank with confidence. DFT often gives a metal weak moments that the real one lacks, so this one's may not be real."]}, "run_times": {"this_property": ["r²SCAN single point with independent-particle optics (6 atoms, 10×10×10 k-mesh, 107 bands, k·p interpolation between the k-points, spin-polarised): 91 s on 16 vCPUs (AMD EPYC)."]}}